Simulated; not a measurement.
{"material": "Im-3m Mo(110) on I4/mcm W₂B(001)", "family": "joints between two conductors", "design": {"substrate": "W2B", "film": "Mo", "fit": 1}, "method": "One abrupt interface between two stoichiometric slabs in vacuum, at 0 K, with the film strained to the substrate. Indices are on the axes of each space group's standard setting. Each crystal was relaxed beforehand in r²SCAN+rVV10 in VASP. The learned potential PET-MAD ranked its faces and endings, and with D3 chose the arrangement, and but for magnetic metals and some other magnets set the film's thinning and inner displacements and each slab's far face, which DFT holds as they are. r²SCAN+rVV10 in our DFT code (PAW, 480 eV, dipole correction) relaxed up to 6 Å on each side of the interface, and the same atoms of each slab alone, for up to three pairs of endings. The values are those of the pair with the highest work of separation less the cost of its two cuts, which is the potential's less what the bare slabs gain in DFT.", "check_against_measurements": {"summary": "The works were compared with published values for 30 pairs. The 6 pairs of solid elements, whose values rest on estimated surface energies, were 0.27 J/m² off (root mean square), but the 24 of a metal on a carbide, nitride or boride, mostly measured as liquid drops and then raised by 28% (the median by which the solid metals' calculated surface energies exceed their liquids' measured surface tensions), were 1.3 J/m² too high on average, and their differences hardly beat predicting none (1.15 against 1.26 J/m²). The work functions of 41 faces, nearly all of elements, were 0.31 eV off, and 0.11 eV too low on average. Works between other compounds, and the distance, are unchecked. About a fifth of the library was added after this comparison: most of its magnets, ordered alloys and semimetals, every crystal of over 24 atoms, and those with Pr, Nd or a noble gas.", "properties": {"work of separation": {"bar": "missed, with an error in a change of 1.18 J/m², against a bar of 0.45 and 1.44 for predicting no change", "least_change_taken_as_resolved": "1.45 J/m²"}, "contact potential": {"bar": "missed, with an error in a change of 0.41 eV, against a bar of 0.30 and 0.82 for predicting no change", "least_change_taken_as_resolved": "0.45 eV"}}}, "warnings": ["Nothing tests how far the two crystals would react in time, or whether this interface could be grown. Other faces, endings or oxygen contents can give very different values."], "substrate": {"formula": "W2B", "space_group": "I4/mcm", "lattice_lengths_A": [5.542, 5.542, 4.753], "face": "(001)", "cells_in_the_ending": 1, "outer_planes_before_relaxing": "W₄, B₂ at 1.2 Å, W₄ at 2.4 Å", "on_the_relaxed_bare_face": "each element's outermost atom lies at a depth of 0.0 Å for W and 0.8 Å for B", "bare_work_function_eV": 5.15}, "film": {"formula": "Mo", "space_group": "Im-3m", "lattice_lengths_A": [3.149, 3.149, 3.149], "face": "(110)", "cells_in_the_ending": 1, "outer_planes_before_relaxing": "Mo, Mo at 2.2 Å", "note": "The lattice lengths are the unstrained crystal's, and the bare levels the strained film's.", "bare_work_function_eV": 4.74}, "fit": "9 cells of Mo(110) on 2 of W₂B(001), with [1-1-1] along [1-10], in 61.4 Å² and 114 atoms; the film is strained by +1.6% and −4.2% in the plane and +0.9% along its normal", "values": {"work_of_separation_J_per_m2": 6.11, "shortest_distance_across_A": 2.57, "contact_potential_eV": -0.41}, "standard_errors": {"work_of_separation_J_per_m2": 0.03, "contact_potential_eV": 0.02, "shortest_distance_across_A": 0.19}, "definitions": {"work_of_separation_J_per_m2": "The energy to part the interface into two relaxed slabs, with the film still strained.", "shortest_distance_across_A": "The shortest distance between an atom of the substrate and one of the film.", "contact_potential_eV": "The film's work function less the substrate's, on the bare faces that join.", "standard_errors": "Rough allowances for tied endings, a field in a slab, charge in r²SCAN's bands or a semimetal's gap on the k-mesh. They aren't statistical, and leave out the method's own error."}, "search": ["the learned potential PET-MAD, with D3's dispersion, relaxed 32 placings of 3 pairs of endings, and has a work of separation of 6.58 J/m² for this one", "W₂B ends, before relaxing and in one cell of its face, in W₄, B₂ at 1.2 Å, W₄ at 2.4 Å"], "other_endings": ["in the same DFT with W₂B ending in B, W₄ at 1.2 Å, B₂ at 2.4 Å (the cut goes through a plane of B₂, and leaves it partly filled, with B), which ranks 0.02 J/m² behind: contact potential −0.37 eV and work of separation 6.16 J/m², with a bare work function of 5.11 eV for W₂B and Mo–B nearest across (its joined cell's furthest atom, of B, moved 0.37 Å)", "in the same DFT with W₂B ending in B₂, W₄ at 1.2 Å, B₂ at 2.4 Å, which ranks 0.82 J/m² behind: contact potential −0.37 eV and work of separation 5.32 J/m², with a bare work function of 5.11 eV for W₂B and Mo–B nearest across (its joined cell's furthest atom, of B, moved 0.69 Å)", "another pair of endings ties with the first, in this ranking or in the potential's alone, so its values could have come first"], "bonding": "shortest distance across 2.57 Å (Mo–W, the film's atom first); contacts within 1.17 times their covalent radii and 0.7 Å of both atoms' shortest: Mo–W 40.7 per nm² at 2.57–3.27 Å", "structure": {"cell_A": [[5.542, 5.542, 0.0], [-5.542, 5.542, 0.0], [0.0, 0.0, 38.4]], "symbols": "B B W W W W B B W W W W B B W W W W B B W W W W B B W W W W B B W W W W B B W W W W B B W W W W B B W W W W B B W W W W Mo Mo Mo Mo Mo Mo Mo Mo Mo Mo Mo Mo Mo Mo Mo Mo Mo Mo Mo Mo Mo Mo Mo Mo Mo Mo Mo Mo Mo Mo Mo Mo Mo Mo Mo Mo Mo Mo Mo Mo Mo Mo Mo Mo Mo Mo Mo Mo Mo Mo Mo Mo Mo Mo", "substrate_atoms": 60, "positions_from_the_learned_potential_A": [[-2.77, 8.31, 7.4], [-5.54, 5.54, 7.4], [-3.72, 6.49, 8.12], [3.73, 4.59, 8.11], [-0.95, 7.36, 8.12], [0.96, 3.72, 8.12], [0.0, 11.08, 9.32], [-2.77, 8.31, 9.32], [-0.95, 9.26, 10.47], [0.95, 1.82, 10.47], [1.82, 4.59, 10.47], [-1.82, 6.49, 10.47], [-2.77, 8.31, 11.7], [-5.54, 5.54, 11.7], [-3.71, 6.48, 12.85], [3.71, 4.61, 12.85], [-0.94, 7.38, 12.85], [0.93, 3.7, 12.84], [0.0, 11.08, 14.02], [2.77, 2.77, 14.01], [-0.94, 9.25, 15.23], [0.94, 1.83, 15.23], [1.82, 4.61, 15.22], [-1.83, 6.49, 15.21], [2.76, 2.8, 16.42], [-5.53, 5.53, 16.41], [-3.65, 6.45, 17.55], [3.74, 4.67, 17.6], [-1.01, 7.42, 17.6], [0.95, 3.76, 17.55], [2.77, 8.31, 7.4], [0.0, 5.54, 7.4], [1.82, 6.49, 8.12], [-1.81, 4.59, 8.11], [-0.95, 1.82, 8.12], [0.96, 9.26, 8.12], [0.0, 5.54, 9.32], [2.77, 8.31, 9.32], [-0.95, 3.72, 10.47], [0.95, 7.36, 10.47], [-3.72, 4.59, 10.47], [3.72, 6.49, 10.47], [2.77, 8.31, 11.7], [0.0, 5.54, 11.7], [1.84, 6.48, 12.84], [-1.84, 4.61, 12.84], [-0.93, 1.83, 12.84], [0.93, 9.25, 12.85], [0.0, 5.55, 14.0], [2.77, 8.31, 13.98], [-0.93, 3.7, 15.18], [0.94, 7.38, 15.23], [-3.71, 4.58, 15.23], [3.7, 6.48, 15.22], [2.76, 8.27, 16.47], [-0.02, 5.56, 16.42], [1.71, 6.48, 17.63], [-1.76, 4.48, 17.52], [-0.94, 1.79, 17.54], [0.97, 9.28, 17.62], [-2.97, 5.78, 31.0], [-3.28, 7.32, 28.84], [-2.97, 5.78, 26.6], [-3.28, 7.32, 24.36], [-2.99, 5.79, 22.1], [-3.3, 7.41, 19.9], [-0.51, 4.55, 31.0], [-0.81, 6.09, 28.84], [-0.51, 4.55, 26.6], [-0.82, 6.08, 24.36], [-0.51, 4.54, 22.11], [-0.79, 6.03, 19.84], [0.73, 9.47, 31.0], [-5.12, 5.47, 28.84], [0.72, 9.48, 26.6], [-5.12, 5.47, 24.37], [0.73, 9.48, 22.13], [-5.17, 5.51, 19.81], [-2.35, 2.7, 31.0], [-2.66, 4.24, 28.84], [-2.35, 2.7, 26.6], [-2.66, 4.24, 24.36], [-2.35, 2.7, 22.15], [-2.74, 4.31, 19.91], [0.11, 1.47, 31.0], [-0.2, 3.01, 28.84], [0.11, 1.47, 26.6], [-0.2, 3.01, 24.36], [0.11, 1.46, 22.13], [-0.27, 3.05, 19.87], [-1.12, 7.63, 31.0], [-1.43, 9.16, 28.84], [-1.12, 7.63, 26.6], [-1.43, 9.16, 24.37], [-1.11, 7.6, 22.12], [-1.35, 9.11, 19.9], [1.34, 6.4, 31.0], [1.03, 7.93, 28.84], [1.34, 6.4, 26.6], [1.03, 7.93, 24.37], [1.35, 6.39, 22.13], [1.06, 7.9, 19.92], [3.8, 5.16, 31.0], [3.5, 6.7, 28.84], [3.8, 5.17, 26.6], [3.5, 6.7, 24.37], [3.83, 5.15, 22.15], [3.52, 6.64, 19.93], [1.96, 3.32, 31.0], [1.65, 4.85, 28.84], [1.96, 3.32, 26.6], [1.65, 4.85, 24.36], [1.95, 3.31, 22.12], [1.7, 4.84, 19.92]], "relaxed_positions_A": [[-2.77, 8.31, 7.4], [-5.54, 5.54, 7.4], [-3.72, 6.49, 8.12], [3.73, 4.59, 8.11], [-0.95, 7.36, 8.12], [0.96, 3.72, 8.12], [0.0, 11.08, 9.32], [-2.77, 8.31, 9.32], [-0.95, 9.26, 10.47], [0.95, 1.82, 10.47], [1.82, 4.59, 10.47], [-1.82, 6.49, 10.47], [-2.77, 8.31, 11.7], [-5.54, 5.54, 11.7], [-3.7, 6.48, 12.87], [3.71, 4.61, 12.86], [-0.93, 7.39, 12.86], [0.93, 3.7, 12.86], [-0.0, 11.08, 14.1], [2.77, 2.77, 14.09], [-0.94, 9.24, 15.27], [0.92, 1.84, 15.25], [1.84, 4.61, 15.24], [-1.84, 6.47, 15.25], [2.75, 2.78, 16.46], [-5.55, 5.53, 16.46], [-3.68, 6.43, 17.58], [3.69, 4.66, 17.63], [-1.02, 7.44, 17.66], [0.96, 3.76, 17.6], [2.77, 8.31, 7.4], [0.0, 5.54, 7.4], [1.82, 6.49, 8.12], [-1.81, 4.59, 8.11], [-0.95, 1.82, 8.12], [0.96, 9.26, 8.12], [0.0, 5.54, 9.32], [2.77, 8.31, 9.32], [-0.95, 3.72, 10.47], [0.95, 7.36, 10.47], [-3.72, 4.59, 10.47], [3.72, 6.49, 10.47], [2.77, 8.31, 11.7], [0.0, 5.54, 11.7], [1.84, 6.47, 12.86], [-1.85, 4.61, 12.85], [-0.93, 1.83, 12.86], [0.93, 9.25, 12.86], [-0.0, 5.55, 14.06], [2.77, 8.31, 14.05], [-0.93, 3.69, 15.22], [0.93, 7.39, 15.25], [-3.71, 4.59, 15.26], [3.69, 6.48, 15.25], [2.75, 8.29, 16.51], [0.0, 5.58, 16.45], [1.72, 6.5, 17.67], [-1.76, 4.53, 17.56], [-0.97, 1.79, 17.59], [0.95, 9.27, 17.67], [-2.95, 5.77, 31.09], [-3.26, 7.31, 28.92], [-2.95, 5.77, 26.68], [-3.26, 7.31, 24.44], [-2.97, 5.78, 22.17], [-3.27, 7.4, 19.95], [-0.49, 4.54, 31.09], [-0.79, 6.08, 28.92], [-0.49, 4.54, 26.68], [-0.8, 6.08, 24.44], [-0.49, 4.54, 22.18], [-0.77, 6.02, 19.91], [0.75, 9.47, 31.09], [-5.1, 5.46, 28.92], [0.74, 9.47, 26.68], [-5.1, 5.47, 24.44], [0.74, 9.48, 22.2], [-5.16, 5.51, 19.86], [-2.33, 2.69, 31.09], [-2.64, 4.23, 28.92], [-2.34, 2.7, 26.68], [-2.64, 4.24, 24.44], [-2.34, 2.7, 22.22], [-2.73, 4.27, 19.93], [0.13, 1.46, 31.09], [-0.18, 3.0, 28.92], [0.13, 1.46, 26.68], [-0.18, 3.01, 24.44], [0.13, 1.46, 22.19], [-0.24, 3.02, 19.94], [-1.1, 7.62, 31.09], [-1.41, 9.16, 28.92], [-1.1, 7.62, 26.68], [-1.41, 9.16, 24.44], [-1.1, 7.6, 22.19], [-1.35, 9.12, 19.98], [1.36, 6.39, 31.09], [1.05, 7.93, 28.92], [1.36, 6.39, 26.68], [1.04, 7.93, 24.44], [1.36, 6.38, 22.21], [1.05, 7.88, 19.99], [3.82, 5.16, 31.09], [3.52, 6.69, 28.92], [3.82, 5.16, 26.68], [3.51, 6.7, 24.44], [3.83, 5.16, 22.22], [3.51, 6.67, 19.99], [1.98, 3.31, 31.09], [1.67, 4.85, 28.92], [1.98, 3.31, 26.68], [1.67, 4.84, 24.44], [1.97, 3.31, 22.2], [1.71, 4.84, 19.98]], "largest_force_eV_per_A": 0.041}, "run_times": ["structure search with the learned potential PET-MAD and D3 (114 atoms): 226 s on 16 vCPUs (AMD EPYC).", "r²SCAN+rVV10 relaxation of a slab in our DFT code, 7 runs (54 to 114 atoms): 46 to 229 s each on 16 vCPUs (AMD EPYC).", "r²SCAN+rVV10 single point of a slab in our DFT code, 7 runs (54 to 114 atoms): 35 to 269 s each on 16 vCPUs (AMD EPYC)."]}